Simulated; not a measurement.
{"material": "amorphous SiO₂/largely crystalline HfO₂ with an oxide layer of 75% W and 25% Yb", "family": "dipole layers between amorphous silica and largely crystalline hafnia", "design": {"dopant": "W", "codopant": "Yb", "share": 25}, "added_cations_1e14_per_cm2": {"W": 5.44, "Yb": 1.81}, "method": "Learned potentials made this structure. NEP89 quenched the two films, and PET-MAD relaxed them, and then, with every mass set to 25 u, melted the middle of the stack at 5000 K, held it at 3200 K for 4.5 ps, cooled it to 1400 K in 9 ps and then to 100 K, and relaxed it. r²SCAN in VASP at 420 eV (PAW, Γ point, dipole correction) then relaxed it for up to 12 steps, towards 0.12 eV/Å. Atoms tagged 0 stayed where the potentials put them, and those tagged 2 moved as one body. A threshold shift is the vacuum step of a blank, which is the same stack with a layer of HfO₂, less this stack's. The learned potential is poor for open 4f shells, so it melted Lu in place of Yb, and only the DFT relaxation tells the two apart. There Yb is trivalent, with its 4f electrons held in the core, so their levels are left out of the gap. Our DFT code has no PAW file of Eu, Gd or Yb with 4f in the core, so VASP calculated these cells. The undoped ones are our DFT code's.", "check_against_measurements": "This method missed its check: for six elements, differences between mean shifts were 0.32 V off, where 0.25 was allowed and predicting no change gives 0.44. That supports a large change's direction, and not its size. The other quantities are unchecked. No measured shift was compared for W. No measured shift was compared for Yb.", "limits": "There is no silicon channel, gate metal or fixed charge, and the layer was put at the interface by hand. The potentials have no explicit long-range electrostatics. PET-MAD's energies favour large dipoles more than r²SCAN's do, so it probably exaggerates differences between layers. The slab's free faces can set its gap. The melt's height is fixed by an assumed volume for each oxide, which the added thickness mostly repeats.", "note": "This is one small glass. Its step scatters from glass to glass by 0.6 to 1.2 V, depending on the layer, so only the mean of many is a prediction. A state's shares are of its weight inside VASP's PAW spheres, and another division would give other shares.", "zero_of_the_shifts": "The blank only adds HfO₂ to HfO₂, which should shift nothing, yet its vacuum step lies 0.26 ± 0.05 V from that of the stack with no layer, for an unknown cause. So the zero of these shifts is unsure by about that much, and those from the blank were mostly more negative than the measured ones. This layer's mean shift is negative from the blank and positive from the stack with no layer, so the calculation doesn't show which way it moves a threshold.", "threshold_shift_of_all_cells_V": {"mean": -0.183, "standard_error": 0.09, "cells": 126, "mean_from_the_stack_with_no_layer": 0.083}, "r2SCAN": {"vacuum_step_hafnia_less_silica_eV": -1.193, "slab_gap_eV": 2.277, "highest_filled_state_shares": {"O": 0.93, "Si": 0.0, "Hf": 0.07, "Yb": 0.0, "W": 0.0}, "lowest_empty_state_shares": {"O": 0.22, "Si": 0.01, "Hf": 0.02, "Yb": 0.02, "W": 0.73}, "threshold_shift_V": -0.424, "largest_force_left_eV_per_angstrom": 0.395, "dopants": {"W": {"effective_coordination_number": 4.74, "oxygen_bond_angstrom": 1.847, "share_of_its_oxygens_on_Si": 0.22, "share_of_its_oxygens_on_Hf": 0.52}, "Yb": {"effective_coordination_number": 4.82, "oxygen_bond_angstrom": 2.176, "share_of_its_oxygens_on_Si": 0.45, "share_of_its_oxygens_on_Hf": 0.27}}, "Si_O_Si_bridges": 42, "oxygens_on_one_Si": 12, "O_O_bonds": 0}, "structure_from_the_learned_potentials": {"cell_angstrom": [10.5, 10.5, 30.0], "elements": "O O O O Si O Si O O O O O Si O O Si Si Si O Si Si O O O Si O Si O O Si O O O Si O O O O O Si Si O O Si O O O O O Si Si O O O O O O Si Si O Si O O O Si Si O O Si O O Si O O Hf Hf O O O O O O O O O Hf Hf O Hf O Hf Hf Hf Hf O O Hf O Hf O O O O O O O O Hf Hf O Hf Hf Hf O O O Hf O O O O O O Hf O Hf O O O O O O Hf Hf O O O Hf O O O O Hf Hf Yb O O W O O W O O O O O O O O O O O O O W O O O W Yb O W W", "tags": "10110000110111101011100100001110110111110001000101110100000011100101001011211212112221121211122221221211121222221122222121121111121221211112221211111111111111111111111111111", "positions_angstrom": [[4.47, 8.199, 9.746], [8.443, 6.073, 7.665], [6.474, 5.108, 12.352], [5.295, 9.702, 11.75], [9.724, 2.888, 8.147], [2.887, 0.908, 7.851], [4.263, 3.494, 6.819], [10.034, 6.24, 5.655], [0.642, 9.798, 9.85], [4.119, 3.401, 14.119], [4.219, 4.968, 6.152], [9.712, 6.59, 10.122], [3.383, 1.807, 9.15], [4.988, 5.61, 10.138], [0.723, 6.836, 12.275], [7.697, 0.242, 5.676], [2.711, 3.906, 13.586], [8.454, 5.959, 6.032], [9.516, 1.024, 14.019], [2.293, 6.571, 12.089], [6.424, 5.777, 10.869], [3.634, 6.554, 8.014], [2.22, 6.694, 5.849], [1.982, 1.729, 10.055], [1.938, 1.7, 6.765], [7.77, 4.581, 5.442], [6.352, 8.117, 5.936], [4.83, 7.526, 5.792], [7.581, 5.132, 9.92], [5.548, 0.823, 11.394], [7.901, 3.81, 14.224], [3.028, 2.708, 6.063], [8.909, 8.794, 8.796], [8.947, 5.566, 9.128], [8.655, 2.882, 6.959], [9.757, 1.754, 9.404], [6.61, 7.406, 11.053], [2.644, 4.981, 12.439], [4.852, 1.561, 12.687], [0.513, 0.95, 10.146], [7.491, 9.409, 8.319], [9.236, 10.458, 5.233], [0.541, 7.594, 7.75], [8.067, 7.644, 15.364], [6.641, 9.567, 5.204], [3.904, 3.24, 8.411], [10.012, 4.357, 8.781], [6.638, 9.692, 9.643], [6.643, 8.289, 7.519], [3.897, 6.695, 9.58], [7.709, 5.23, 13.44], [5.446, 5.405, 16.82], [7.672, 0.173, 7.31], [9.165, 8.468, 11.937], [0.144, 10.117, 7.517], [0.609, 8.67, 5.349], [5.844, 3.1, 6.648], [0.024, 8.908, 8.598], [0.727, 7.261, 6.15], [7.322, 1.73, 5.124], [9.712, 6.984, 11.731], [2.572, 6.615, 10.481], [3.092, 7.562, 13.049], [1.306, 0.767, 5.592], [0.179, 10.134, 5.887], [5.746, 8.692, 10.561], [0.671, 2.4, 7.565], [8.95, 5.769, 12.539], [3.73, 6.478, 6.416], [7.495, 7.1, 5.39], [4.624, 1.287, 10.093], [7.357, 3.101, 6.03], [10.031, 3.771, 19.177], [10.059, 5.445, 21.253], [7.337, 7.191, 24.448], [0.97, 3.803, 20.772], [10.166, 9.313, 17.915], [8.485, 1.942, 24.876], [7.395, 2.402, 20.161], [8.811, 3.693, 23.063], [4.892, 5.474, 21.228], [4.421, 9.069, 17.214], [3.235, 5.438, 24.873], [0.837, 3.689, 22.87], [0.798, 8.941, 24.828], [6.445, 0.47, 20.66], [1.186, 0.603, 20.823], [8.486, 8.94, 24.876], [8.83, 5.48, 19.622], [6.086, 3.694, 22.863], [3.739, 9.087, 19.359], [5.927, 3.739, 20.829], [8.786, 8.844, 19.699], [7.338, 3.692, 24.449], [3.241, 8.945, 24.872], [6.045, 8.943, 24.817], [4.677, 8.944, 23.343], [0.258, 0.921, 19.005], [9.929, 8.942, 23.354], [3.24, 1.942, 24.872], [7.574, 4.708, 18.155], [3.556, 3.692, 23.055], [7.671, 7.207, 19.317], [1.808, 2.773, 17.304], [5.098, 0.034, 19.378], [3.561, 7.192, 23.063], [4.935, 7.238, 18.869], [4.676, 1.944, 23.342], [7.34, 0.19, 24.449], [0.796, 1.943, 24.831], [9.928, 1.943, 23.355], [2.09, 3.69, 24.453], [8.965, 1.971, 18.874], [1.711, 10.029, 13.313], [8.81, 7.195, 23.058], [6.04, 5.443, 24.82], [2.09, 7.192, 24.453], [6.087, 7.19, 22.861], [0.839, 7.195, 22.869], [1.405, 9.011, 16.15], [3.56, 0.194, 23.056], [10.168, 7.077, 19.202], [7.238, 9.016, 20.989], [2.095, 0.191, 24.454], [8.088, 0.172, 19.26], [6.121, 7.135, 20.755], [9.686, 1.267, 16.892], [10.12, 1.935, 21.227], [5.097, 1.958, 21.304], [0.793, 5.446, 24.821], [9.434, 7.253, 16.15], [8.483, 5.444, 24.872], [4.674, 5.441, 23.344], [1.211, 7.298, 20.618], [6.044, 1.945, 24.816], [4.67, 8.556, 21.121], [2.003, 5.481, 20.556], [8.463, 2.262, 15.381], [10.146, 8.907, 21.142], [8.813, 0.192, 23.063], [0.839, 0.191, 22.873], [6.088, 0.191, 22.863], [0.579, 7.56, 17.346], [9.924, 5.445, 23.348], [8.259, 10.112, 12.771], [9.97, 3.652, 15.839], [4.024, 7.139, 15.66], [0.843, 1.018, 13.561], [1.194, 0.961, 15.407], [7.351, 5.255, 20.89], [5.151, 7.455, 17.016], [5.138, 3.57, 18.864], [2.214, 2.228, 20.694], [7.437, 6.365, 14.565], [2.115, 7.746, 18.735], [4.094, 0.363, 14.963], [2.33, 0.072, 18.079], [1.791, 2.566, 13.248], [7.116, 0.999, 11.588], [8.024, 8.993, 14.529], [1.106, 5.559, 17.374], [5.31, 2.721, 16.154], [0.129, 0.969, 11.764], [1.993, 4.542, 14.92], [1.085, 4.069, 16.426], [6.859, 7.827, 16.559], [6.798, 1.252, 14.566], [2.184, 9.296, 20.695], [0.792, 0.171, 17.217], [3.057, 8.842, 14.679], [7.57, 2.481, 17.192], [5.05, 1.765, 14.525], [6.121, 3.869, 17.447]]}, "structure_after_r2SCAN": {"cell_angstrom": [10.5, 10.5, 30.0], "elements": "O O O O Si O Si O O O O O Si O O Si Si Si O Si Si O O O Si O Si O O Si O O O Si O O O O O Si Si O O Si O O O O O Si Si O O O O O O Si Si O Si O O O Si Si O O Si O O Si O O Hf Hf O O O O O O O O O Hf Hf O Hf O Hf Hf Hf Hf O O Hf O Hf O O O O O O O O Hf Hf O Hf Hf Hf O O O Hf O O O O O O Hf O Hf O O O O O O Hf Hf O O O Hf O O O O Hf Hf Yb O O W O O W O O O O O O O O O O O O O W O O O W Yb O W W", "tags": "10110000110111101011100100001110110111110001000101110100000011100101001011211212112221121211122221221211121222221122222121121111121221211112221211111111111111111111111111111", "positions_angstrom": [[4.48, 8.318, 9.681], [8.443, 6.073, 7.665], [6.359, 5.243, 12.264], [5.335, 9.789, 11.722], [9.724, 2.888, 8.147], [2.887, 0.908, 7.851], [4.263, 3.494, 6.819], [10.034, 6.24, 5.655], [0.598, 9.817, 9.865], [4.093, 3.679, 13.809], [4.219, 4.968, 6.152], [9.687, 6.6, 10.12], [3.341, 1.82, 9.142], [4.886, 5.707, 10.112], [0.629, 7.091, 12.274], [7.697, 0.242, 5.676], [2.63, 4.225, 13.51], [8.454, 5.959, 6.032], [9.348, 1.424, 13.946], [2.213, 6.954, 12.067], [6.353, 5.85, 10.771], [3.634, 6.554, 8.014], [2.22, 6.694, 5.849], [1.927, 1.738, 10.038], [1.938, 1.7, 6.765], [7.77, 4.581, 5.442], [6.352, 8.117, 5.936], [4.83, 7.526, 5.792], [7.529, 5.155, 9.877], [5.499, 0.913, 11.352], [7.598, 4.16, 14.243], [3.028, 2.708, 6.063], [8.907, 8.781, 8.771], [8.932, 5.567, 9.128], [8.655, 2.882, 6.959], [9.705, 1.741, 9.358], [6.6, 7.465, 10.935], [2.607, 5.409, 12.487], [4.739, 1.64, 12.597], [0.454, 0.968, 10.135], [7.491, 9.409, 8.319], [9.236, 10.458, 5.233], [0.541, 7.594, 7.75], [7.69, 8.047, 15.166], [6.641, 9.567, 5.204], [3.904, 3.24, 8.411], [10.012, 4.357, 8.781], [6.668, 9.776, 9.631], [6.643, 8.289, 7.519], [3.842, 6.836, 9.563], [7.528, 5.516, 13.366], [5.116, 5.794, 16.44], [7.672, 0.173, 7.31], [9.035, 8.593, 11.821], [0.144, 10.117, 7.517], [0.609, 8.67, 5.349], [5.844, 3.1, 6.648], [0.024, 8.908, 8.598], [0.727, 7.261, 6.15], [7.322, 1.73, 5.124], [9.623, 7.12, 11.696], [2.504, 6.902, 10.452], [2.977, 8.034, 12.953], [1.306, 0.767, 5.592], [0.179, 10.134, 5.887], [5.753, 8.78, 10.526], [0.671, 2.4, 7.565], [8.864, 5.928, 12.536], [3.73, 6.478, 6.416], [7.495, 7.1, 5.39], [4.576, 1.281, 10.043], [7.357, 3.101, 6.03], [9.599, 4.357, 18.949], [9.594, 6.009, 21.007], [6.825, 7.776, 24.172], [0.524, 4.4, 20.526], [9.747, 9.802, 17.72], [7.973, 2.527, 24.599], [6.947, 2.946, 19.975], [8.299, 4.278, 22.786], [4.44, 6.038, 20.968], [3.958, 9.441, 16.876], [2.723, 6.023, 24.597], [0.325, 4.274, 22.594], [0.286, 9.526, 24.552], [5.961, 1.016, 20.39], [0.799, 1.142, 20.634], [7.974, 9.525, 24.6], [8.376, 6.06, 19.385], [5.574, 4.279, 22.587], [3.292, 9.613, 19.084], [5.48, 4.309, 20.572], [8.334, 9.416, 19.463], [6.825, 4.276, 24.173], [2.729, 9.53, 24.596], [5.533, 9.528, 24.541], [4.165, 9.529, 23.066], [-0.156, 1.326, 18.876], [9.417, 9.527, 23.077], [2.728, 2.527, 24.595], [7.138, 5.244, 17.995], [3.044, 4.276, 22.778], [7.228, 7.781, 19.074], [1.36, 3.242, 17.481], [4.678, 0.534, 19.063], [3.049, 7.777, 22.786], [4.499, 7.68, 18.644], [4.164, 2.528, 23.066], [6.828, 0.775, 24.173], [0.284, 2.528, 24.554], [9.416, 2.528, 23.078], [1.578, 4.275, 24.176], [8.618, 2.502, 18.86], [1.55, 10.446, 13.322], [8.297, 7.78, 22.781], [5.528, 6.027, 24.544], [1.578, 7.776, 24.177], [5.575, 7.775, 22.585], [0.327, 7.779, 22.592], [0.987, 9.532, 16.01], [3.048, 0.779, 22.779], [9.739, 7.615, 18.981], [6.789, 9.579, 20.746], [1.583, 0.776, 24.178], [7.635, 0.73, 19.04], [5.679, 7.694, 20.511], [9.393, 1.754, 16.782], [9.615, 2.493, 20.912], [4.631, 2.526, 21.029], [0.28, 6.031, 24.545], [8.987, 7.666, 16.069], [7.971, 6.029, 24.596], [4.162, 6.026, 23.068], [0.752, 7.872, 20.403], [5.532, 2.529, 24.54], [4.216, 9.112, 20.843], [1.545, 6.067, 20.346], [8.232, 2.625, 15.319], [9.694, 9.476, 20.9], [8.301, 0.776, 22.787], [0.327, 0.776, 22.597], [5.576, 0.776, 22.587], [0.152, 8.03, 17.163], [9.412, 6.03, 23.072], [8.345, 10.401, 12.552], [9.786, 4.041, 15.582], [3.365, 7.372, 15.638], [0.674, 1.45, 13.498], [1.004, 1.536, 15.341], [6.895, 5.842, 20.652], [4.679, 7.774, 16.801], [4.707, 4.106, 18.621], [1.739, 2.811, 20.547], [7.166, 6.758, 14.325], [1.683, 8.269, 18.54], [3.844, 0.702, 14.914], [1.998, 0.554, 17.974], [1.633, 2.971, 13.047], [7.049, 1.215, 11.497], [7.832, 9.376, 14.312], [0.761, 6.074, 17.104], [4.962, 3.032, 16.05], [-0.08, 1.109, 11.71], [2.019, 4.672, 14.963], [0.832, 4.457, 16.35], [6.344, 8.24, 16.19], [6.616, 1.545, 14.588], [1.763, 9.855, 20.459], [0.445, 0.648, 17.097], [2.767, 9.244, 14.678], [7.287, 3.0, 17.069], [4.878, 2.034, 14.412], [5.772, 4.3, 17.224]]}, "run_times": ["melt and quench of 2 cells with the learned potential PET-MAD, 64 runs (173 atoms): 2,274 to 6,916 s each on 4 vCPUs (AMD EPYC, Intel Xeon).", "r²SCAN relaxation in VASP, 128 runs (173 atoms): 1,358 to 14,206 s each on 16 vCPUs (AMD EPYC, Intel Xeon).", "HSE06 single point in VASP, 4 runs (173 atoms): 2,264 to 3,886 s each on 16 vCPUs (AMD EPYC, Intel Xeon)."]}